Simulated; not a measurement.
{"formula": "C14H16N2O3", "space_group": "P-1", "property": "orbital make-up of the electronic states", "method": {"name": "r²SCAN+rVV10, with Löwdin's projections of the states", "program": "our DFT code", "known_error": "In our tests on 61 crystals, our DFT code and VASP agreed within 0.05 eV on a centre and 1 point on a share nine times in ten, but another choice of orbitals often changes a share by 10 to 60% of itself, and typically moves a centre by 0.1 eV, or by 0.3 for an early metal's d and 0.7 for a metal's p."}, "notes": ["Our DFT code projects the states on free atoms' orbitals, made orthogonal by Löwdin's method, and our own script averages over energy, so counts and shares are approximate.", "A shell's centre is the mean energy of the middle 80% of its filled states, over all its element's atoms, and its marks are the means around their 10% and 90% points. Its count includes its share of the bonds, so a formally empty shell has one too.", "Energies are from the valence-band top, and states are counted down to −12 eV. A shell may have gaps between its marks, so its centre is a mean and needn't be a level. Weight in a distant band can pull a mark far out, and the centre too.", "The shares of the highest filled and the lowest empty state are means over any states that are degenerate with them. Those within 0.3 eV can differ, since a flatter band nearby can outweigh that state.", "The rest of the states lies in shells that aren't named, such as most elements' outer s, or in no orbital, as between the atoms.", "The remaining notes are on the crystal's structure and ground state.", "In a crystal of molecules, the gap in r²SCAN+rVV10 was typically 35 to 45% narrower than by G₀W₀ in our tests."], "caution": "Some of these results are doubtful; see the notes after them.", "structure": {"cell": {"a": 7.411, "b": 8.313, "c": 11.411, "alpha": 69.87, "beta": 84.88, "gamma": 66.7}, "sites": [["C", "2i", 0.0001, 0.1291, 0.1325], ["C", "2i", 0.1263, 0.6841, 0.9524], ["C", "2i", 0.2046, 0.2561, 0.7133], ["C", "2i", 0.2344, 0.5009, 0.5406], ["C", "2i", 0.2411, 0.5247, 0.9197], ["C", "2i", 0.2504, 0.932, 0.5418], ["C", "2i", 0.2516, 0.4078, 0.4579], ["C", "2i", 0.2518, 0.6751, 0.4974], ["C", "2i", 0.285, 0.4846, 0.3316], ["C", "2i", 0.2916, 0.7477, 0.3733], ["C", "2i", 0.3049, 0.373, 0.2516], ["C", "2i", 0.3075, 0.6535, 0.2907], ["C", "2i", 0.3267, 0.3859, 0.0296], ["C", "2i", 0.4645, 0.1906, 0.0511], ["H", "2i", 0.088, 0.9398, 0.8048], ["H", "2i", 0.0858, 0.0394, 0.0796], ["H", "2i", 0.0987, 0.141, 0.1918], ["H", "2i", 0.0865, 0.2463, 0.6687], ["H", "2i", 0.1415, 0.0349, 0.4664], ["H", "2i", 0.1766, 0.2326, 0.8118], ["H", "2i", 0.2279, 0.9759, 0.6231], ["H", "2i", 0.2365, 0.2757, 0.4884], ["H", "2i", 0.2567, 0.5145, 0.8271], ["H", "2i", 0.3111, 0.8781, 0.3409], ["H", "2i", 0.3472, 0.1542, 0.7011], ["H", "2i", 0.3367, 0.712, 0.1944], ["H", "2i", 0.3979, 0.9157, 0.5102], ["H", "2i", 0.3988, 0.0923, 0.1033], ["H", "2i", 0.4018, 0.8446, 0.8958], ["H", "2i", 0.5045, 0.1726, 0.9608], ["O", "2i", 0.202, 0.4392, 0.6634], ["O", "2i", 0.2293, 0.7581, 0.5834], ["O", "2i", 0.3554, 0.2039, 0.2929], ["N", "2i", 0.1413, 0.6496, 0.0738], ["N", "2i", 0.2651, 0.4654, 0.122]], "relaxed_in": "r²SCAN+rVV10", "starting_structure": "a measured one from the Crystallography Open Database"}, "values": {"filled_shells": {"C 2p": {"electrons_per_atom": 2.7, "centre_eV": -5.44, "lower_mark_eV": -9.2, "upper_mark_eV": -1.6}, "H 1s": {"electrons_per_atom": 0.7, "centre_eV": -5.7, "lower_mark_eV": -9.4, "upper_mark_eV": -3.2}, "O 2p": {"electrons_per_atom": 4.3, "centre_eV": -4.59, "lower_mark_eV": -8.2, "upper_mark_eV": -1.3}, "N 2p": {"electrons_per_atom": 3.2, "centre_eV": -4.94, "lower_mark_eV": -10.1, "upper_mark_eV": -1.2}}, "shares_within_0.3_eV_of_the_valence_band_top_percent": {"C 2p": 57, "O 2p": 37, "H 1s": 4, "N 2p": 1, "the rest": 2}, "shares_within_0.3_eV_of_the_conduction_band_bottom_percent": {"C 2p": 71, "O 2p": 20, "N 2p": 4, "H 1s": 2, "the rest": 3}, "shares_of_the_highest_filled_state_percent": {"C 2p": 56, "O 2p": 38, "H 1s": 3, "N 2p": 1, "the rest": 2}, "shares_of_the_lowest_empty_state_percent": {"C 2p": 72, "O 2p": 20, "N 2p": 3, "H 1s": 2, "the rest": 3}}, "ground_state": {"method": "r²SCAN+rVV10", "program": "our DFT code", "energy_above_hull_meV_per_atom": 222, "magnetic_order": "none"}, "notes_on_the_results": {"notes": ["What a shell has below the lowest energy that is counted, as in the 2s bands of N, O and F, is left out, so its count can be short. That limit may run through a band here, so the marks and centres of N 2p may depend on it.", "The remaining notes are on the crystal's structure and ground state.", "Its volume ends 5% smaller than in the measured structure from which it began. The calculation leaves out thermal and zero-point expansion."]}, "run_times": {"this_property": ["Our DFT code, r²SCAN+rVV10 single point with density of states (70 atoms, 48 k-points, 384-point k-mesh for the density of states): 4.0 min on 16 vCPUs (Intel Xeon)."]}}